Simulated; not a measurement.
{"formula": "Rb2MnZrSe4", "space_group": "Fddd", "property": "orbital make-up of the electronic states", "method": {"name": "r²SCAN+rVV10, with Löwdin's projections of the states", "program": "our DFT code", "known_error": "In our tests on 61 crystals, our DFT code and VASP agreed within 0.05 eV on a centre and 1 point on a share nine times in ten, but another choice of orbitals often changes a share by 10 to 60% of itself, and typically moves a centre by 0.1 eV, or by 0.3 for an early metal's d and 0.7 for a metal's p."}, "notes": ["Our DFT code projects the states on free atoms' orbitals, made orthogonal by Löwdin's method, and our own script averages over energy, so counts and shares are approximate.", "A shell's centre is the mean energy of the middle 80% of its filled states, over all its element's atoms, and its marks are the means around their 10% and 90% points. Its count includes its share of the bonds, so a formally empty shell has one too.", "Energies are from the valence-band top, and states are counted down to −12 eV, or −17 for Rb 4p, Zr 4d and Se 4p. A shell may have gaps between its marks, so its centre is a mean and needn't be a level. Weight in a distant band can pull a mark far out, and the centre too.", "The shares of the highest filled and the lowest empty state are means over any states that are degenerate with them. Those within 0.3 eV can differ, since a flatter band nearby can outweigh that state.", "The rest of the states lies in shells that aren't named, such as most elements' outer s, or in no orbital, as between the atoms. Most metals' empty p shells aren't projected on, so their neighbours' counts and shares take in part of that weight.", "These states are calculated without spin–orbit coupling, which would split Rb 4p and Se 4p.", "The remaining notes are on the crystal's structure and ground state.", "Without a U, the gap in r²SCAN+rVV10 of a compound with moments on an open d shell can be several times too narrow.", "r²SCAN+rVV10 can choose the wrong magnetic order, or give one to a crystal that really has none."], "structure": {"origin_choice": 2, "cell": {"a": 6.235, "b": 13.917, "c": 24.559}, "sites": [["Rb", "16g", 0.125, 0.125, 0.4458], ["Mn", "8a", 0.125, 0.125, 0.125], ["Zr", "8b", 0.125, 0.125, 0.625], ["Se", "32h", 0.1267, 0.2715, 0.3189]], "relaxed_in": "r²SCAN+rVV10", "starting_structure": "a calculated one from the Alexandria database"}, "values": {"filled_shells": {"Rb 4p": {"electrons_per_atom": 6.0, "centre_eV": -10.78, "lower_mark_eV": -10.9, "upper_mark_eV": -10.7}, "Mn 3d": {"electrons_per_atom": 5.3, "centre_eV": -2.65, "lower_mark_eV": -3.4, "upper_mark_eV": -0.8}, "Zr 4d": {"electrons_per_atom": 2.9, "centre_eV": null, "lower_mark_eV": null, "upper_mark_eV": -1.1}, "Se 4p": {"electrons_per_atom": 4.8, "centre_eV": -1.81, "lower_mark_eV": -3.2, "upper_mark_eV": -0.5}}, "shares_within_0.3_eV_of_the_valence_band_top_percent": {"Se 4p": 76, "Mn 3d": 19, "Zr 4d": 2, "the rest": 3}, "shares_within_0.3_eV_of_the_conduction_band_bottom_percent": {"Mn 3d": 42, "Zr 4d": 38, "Se 4p": 11, "the rest": 9}, "shares_of_the_highest_filled_state_percent": {"Se 4p": 78, "Mn 3d": 18, "Zr 4d": 2, "the rest": 2}, "shares_of_the_lowest_empty_state_percent": {"Zr 4d": 39, "Mn 3d": 38, "Se 4p": 11, "the rest": 12}}, "ground_state": {"method": "r²SCAN+rVV10", "program": "our DFT code", "energy_above_hull_meV_per_atom": 78, "magnetic_order": "antiferromagnetic"}, "notes_on_the_results": {"notes": ["Part of Zr 4d lies far down, among the s bands, which pull its lower mark down to −7.8 eV, and can pull its centre too, which comes out at −2.14 eV, so neither is given as a value.", "The highest energy at which Rb 4p holds most of the states is −10.66 eV, and the next band begins 6.60 eV above that."]}, "run_times": {"this_property": ["Our DFT code, r²SCAN+rVV10 single point with density of states (32 atoms, 48 k-points, 324-point k-mesh for the density of states, spin-polarised): 9.9 min on 16 vCPUs (Intel Xeon)."]}}